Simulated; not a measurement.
{"title": "Si₃H₈(g) → SiH(SiH₃)₂* + H*, at the two atoms of one dimer (bare Ge and bare Ge) on Si(001)-2×1", "sort": "dissociative adsorption", "process": "epitaxy on Si from the vapour, or its doping, pretreatment or contamination", "equation": "Si₃H₈(g) → SiH(SiH₃)₂* + H*", "surface": "Si(001)-2×1: rows of dimers, eight to a cell. It is clean. The site is the two atoms of one dimer (Ge and Ge), which are bare. In the equation, * marks a group on the surface.", "molecules": ["trisilane"], "series": [{"series": "dissociative adsorption, as the reaction changes (crystal: Si; face: (001)-2×1; cover of the other sites: none; at the two atoms of one dimer (bare Ge and bare Ge))", "what_changes": "the reaction", "here": "Si₃H₈(g) → SiH(SiH₃)₂* + H*"}, {"series": "dissociative adsorption, as the site's atoms change (reaction: Si₃H₈(g) → SiH(SiH₃)₂* + H*; crystal: Si; face: (001)-2×1; cover of the other sites: none; site: the two atoms of one dimer)", "what_changes": "the site's atoms", "here": "at the two atoms of one dimer (bare Ge and bare Ge)"}, {"series": "dissociative adsorption, as the cover of the other sites changes (reaction: Si₃H₈(g) → SiH(SiH₃)₂* + H*; crystal: Si; face: (001)-2×1; at the two atoms of one dimer (bare Ge and bare Ge))", "what_changes": "the cover of the other sites", "here": "none"}, {"series": "dissociative adsorption, as the site changes (reaction: Si₃H₈(g) → SiH(SiH₃)₂* + H*; crystal: Si; face: (001)-2×1; cover of the other sites: none; site's atoms: Ge and Ge)", "what_changes": "the site", "here": "at the two atoms of one dimer (bare Ge and bare Ge)"}], "method": {"slab": "The slab has 7 atomic layers, and was built at the bulk's r²SCAN+rVV10 lattice constants. Its lowest two layers are held, as is the underside's ending of H. The top's reconstruction and cover were chosen, and weren't tested against others. For this record DFT relaxed all but the 64 held atoms of the slab's 144 (Ge₂Si₁₁₀H₃₂), in a periodic cell of 15.37 by 15.37 Å at 90° (2.36 nm²) that is 27.5 Å high.", "dft": "Plane-wave PAW DFT in our DFT code, with a cutoff of 510 eV (around which the plane waves fade out), the single k-point (0.25, 0.25), Gaussian smearing of 0.02 eV and a dipole correction. Each gas is one molecule in a box, at the same cutoff. Structures were converged on r²SCAN+rVV10's own forces, to 0.03 eV/Å unless a doubt says otherwise, by our optimiser, in which a learned potential only chooses the next point. Each energy is then a single point with a search for lower electronic states, magnetic ones included. The values in HSE06-D3(BJ), rev-vdW-DF2 and RPBE are such single points on r²SCAN+rVV10's structures, and not those methods' own minima or saddles. RPBE has no dispersion term, so can put a state that dispersion binds, as it does a large adsorbed molecule, far too high.", "search": "Paths were searched with the potential PET-MAD (PET-MAD-S 1.6, learned from r²SCAN without spin), with D3(BJ) added. From 2 choices of reacting atoms it relaxed 224 poses with the bonds half made, tried to climb from 37 of them to saddles, and drove the bonds from 20 other starts, and found 14 paths, repeats included. Some of those tries were on this slab with its other bare atoms of group IV capped by H, since the potential can let them catch the fragments. A saddle from there was only a first guess on the bare slab. 2 of the lowest paths were then tried in DFT. The record gives one that runs downhill from the gas if there is one, and otherwise the lowest, preferring those without side reactions. Each saddle has a negative curvature in DFT, and was followed down on both sides. A lower path, or another reaction altogether, may exist. Any barrier between the gas and the path's start wasn't searched for in DFT.", "zero_point_terms": "They are harmonic, from the vibrations of 17 atoms at and around the reacting bonds, with all the others held. Each is for r²SCAN+rVV10's own states, and needn't suit a method whose value is between others.", "warnings": "The optimiser's points go through the program's interface for dynamics, which can warn of a trajectory's energy whenever the search jumps to an unrelated structure. A real change of electronic state at a given structure shows against its single point, and is then listed as a doubt."}, "known_errors": ["This sort of step missed our check against measurements. Against 3 measured activation energies of hydrides' and HCl's sticking on Si(001) and Ge(001), with zero-point terms added and the lowest of our mechanisms for each, r²SCAN+rVV10 was off by 0.33 eV on average (98% of their mean size), and too low in each. On the same structures the error was 0.26 eV (77%) in HSE06-D3(BJ), 0.21 eV (62%) in rev-vdW-DF2, 0.19 eV (57%) in RPBE. An apparent activation energy of sticking is only a rough measure of the saddle's energy from the gas.", "In 94 random steps of this kind, a second search with two to four times the tries found a path more than 0.1 eV lower, or one with no barrier, in 6, where barriers averaged 1.0 eV. Six slower ones hadn't ended, and neither search can find a mechanism that wasn't among its routes.", "On our structures, mostly of non-metals, VASP's single points repeated 133 of r²SCAN+rVV10's barriers to 0.008 eV on average (1% of their mean size), and 159 reaction energies to 0.012 eV (1%). A finer k-mesh moved such values by under 0.01 eV on average (under 1%), and by 0.17 eV at most.", "Energies are electronic ones, extrapolated to no smearing, with no zero-point, thermal or entropy terms and no spin–orbit coupling. They hold for this slab and coverage, and the slab's size wasn't varied for this case."], "reacting_bonds": {"site_and_mechanism": "SiH(SiH₃)₂ goes to a surface Ge atom and H to the other", "bonds_to_form": ["Si145–Ge12", "H154–Ge11"], "bonds_to_break": ["Si145–H154"]}, "outcome": "One saddle was found on the path.", "values": [{"quantity": "barrier", "definition": "The energy of the saddle less that of the adsorbed complex. The path itself starts 0.14 eV above the latter, and no barrier between those two was calculated.", "eV": {"r²SCAN+rVV10": 0.4, "HSE06-D3(BJ)": 0.55, "rev-vdW-DF2": 0.56, "RPBE": 0.47}, "agreement": "The slab's 3 methods with dispersion span 0.16 eV, or 40% of r²SCAN+rVV10's value.", "zero_point_term_to_add_eV": {"r²SCAN+rVV10": -0.03}}, {"quantity": "saddle's energy from the gas", "definition": "The energy of the saddle less that of the reactants apart. It's negative where the saddle lies below the gas's level.", "eV": {"r²SCAN+rVV10": -0.37, "HSE06-D3(BJ)": -0.49, "rev-vdW-DF2": -0.2, "RPBE": 0.68}, "agreement": "The slab's 3 methods with dispersion agree on the sign, and span 0.29 eV, or 78% of r²SCAN+rVV10's value. RPBE, without dispersion, has the opposite sign to r²SCAN+rVV10.", "zero_point_term_to_add_eV": {"r²SCAN+rVV10": -0.03}}, {"quantity": "reverse barrier", "definition": "The energy of the saddle less that of the path's end.", "eV": {"r²SCAN+rVV10": 1.82, "HSE06-D3(BJ)": 1.99, "rev-vdW-DF2": 1.67, "RPBE": 1.47}, "agreement": "The slab's 3 methods with dispersion span 0.32 eV, or 18% of r²SCAN+rVV10's value.", "zero_point_term_to_add_eV": {"r²SCAN+rVV10": -0.03}}, {"quantity": "largest rise", "definition": "Each method's own largest rise from one state to a later one, between the reactants and the products, among the states that it calculated. In r²SCAN+rVV10 it's from the adsorbed complex to the saddle.", "eV": {"r²SCAN+rVV10": 0.4, "HSE06-D3(BJ)": 0.55, "rev-vdW-DF2": 0.56, "RPBE": 0.68}, "agreement": "The slab's 3 methods with dispersion span 0.16 eV, or 40% of r²SCAN+rVV10's value.", "zero_point_term_to_add_eV": {"r²SCAN+rVV10": -0.03}}, {"quantity": "adsorption energy", "definition": "The energy of the adsorbed complex less that of the reactants apart. It's negative where the gas binds, before it reacts. Only places near the reacting sites were searched.", "eV": {"r²SCAN+rVV10": -0.76, "HSE06-D3(BJ)": -1.04, "rev-vdW-DF2": -0.76, "RPBE": 0.2}, "agreement": "The slab's 3 methods with dispersion agree on the sign, and span 0.28 eV, or 37% of r²SCAN+rVV10's value. RPBE, without dispersion, has the opposite sign to r²SCAN+rVV10.", "zero_point_term_to_add_eV": {"r²SCAN+rVV10": 0.0}}, {"quantity": "reaction energy", "definition": "The energy of the path's end less that of the reactants apart. It's negative where the step releases energy. The product is the minimum in which this path ends, and may not be the lowest.", "eV": {"r²SCAN+rVV10": -2.19, "HSE06-D3(BJ)": -2.48, "rev-vdW-DF2": -1.87, "RPBE": -0.79}, "agreement": "The slab's 3 methods with dispersion agree on the sign, and span 0.61 eV, or 28% of r²SCAN+rVV10's value. RPBE, without dispersion, has the same sign as r²SCAN+rVV10.", "zero_point_term_to_add_eV": {"r²SCAN+rVV10": 0.0}}], "rate_constants": {"about": "log₁₀ of rates in s⁻¹ over one saddle at one site, by harmonic transition-state theory. Each takes its method's energies, and r²SCAN+rVV10's quantum vibrations of the atoms that the zero-point terms cover, with those under 50 cm⁻¹ raised to that. The spread is that of the methods with dispersion. It isn't the whole error, since tunnelling, other paths, anharmonic motion and the other atoms' entropy are left out. None is given where a barrier is too low for the theory, or from a molecule that the method binds by under 3kT. They haven't been checked against measurements, and aren't rates of growth or etching.", "tables": [{"of": "From the gas over the saddle. It's for a free site and an ideal gas at 1 Torr, and holds while adsorbed molecules mostly desorb again. None is given where they would mostly fill the site.", "rates": [{"celsius": 400, "log10_per_second": {"r²SCAN+rVV10": 2.4, "HSE06-D3(BJ)": 3.3, "rev-vdW-DF2": 1.1, "RPBE": -5.4}, "spread_in_decades": 2.2}, {"celsius": 600, "log10_per_second": {"r²SCAN+rVV10": 1.9, "HSE06-D3(BJ)": 2.6, "rev-vdW-DF2": 0.9, "RPBE": -4.2}, "spread_in_decades": 1.7}, {"celsius": 800, "log10_per_second": {"r²SCAN+rVV10": 1.6, "HSE06-D3(BJ)": 2.2, "rev-vdW-DF2": 0.8, "RPBE": -3.3}, "spread_in_decades": 1.4}, {"celsius": 1000, "log10_per_second": {"r²SCAN+rVV10": 1.4, "HSE06-D3(BJ)": 1.9, "rev-vdW-DF2": 0.8, "RPBE": -2.7}, "spread_in_decades": 1.1}]}, {"of": "From the adsorbed complex over the saddle. The molecule can desorb instead, so this doesn't rank gases by how readily they react.", "rates": [{"celsius": 400, "log10_per_second": {"r²SCAN+rVV10": 8.9, "HSE06-D3(BJ)": 7.7, "rev-vdW-DF2": 7.7, "RPBE": null}, "spread_in_decades": 1.2}, {"celsius": 600, "log10_per_second": {"r²SCAN+rVV10": 9.5, "HSE06-D3(BJ)": 8.6, "rev-vdW-DF2": 8.5, "RPBE": null}, "spread_in_decades": 1.0}, {"celsius": 800, "log10_per_second": {"r²SCAN+rVV10": 9.9, "HSE06-D3(BJ)": 9.2, "rev-vdW-DF2": 9.1, "RPBE": null}, "spread_in_decades": 0.8}, {"celsius": 1000, "log10_per_second": {"r²SCAN+rVV10": 10.1, "HSE06-D3(BJ)": 9.5, "rev-vdW-DF2": 9.5, "RPBE": null}, "spread_in_decades": 0.6}]}, {"of": "Backwards from the path's end over the saddle.", "rates": [{"celsius": 400, "log10_per_second": {"r²SCAN+rVV10": -0.3, "HSE06-D3(BJ)": -1.5, "rev-vdW-DF2": 0.8, "RPBE": 2.3}, "spread_in_decades": 2.3}, {"celsius": 600, "log10_per_second": {"r²SCAN+rVV10": 2.8, "HSE06-D3(BJ)": 1.8, "rev-vdW-DF2": 3.7, "RPBE": 4.8}, "spread_in_decades": 1.9}, {"celsius": 800, "log10_per_second": {"r²SCAN+rVV10": 4.7, "HSE06-D3(BJ)": 4.0, "rev-vdW-DF2": 5.4, "RPBE": 6.4}, "spread_in_decades": 1.4}, {"celsius": 1000, "log10_per_second": {"r²SCAN+rVV10": 6.1, "HSE06-D3(BJ)": 5.4, "rev-vdW-DF2": 6.7, "RPBE": 7.5}, "spread_in_decades": 1.3}]}]}, "notes": ["HSE06-D3(BJ)'s values are less sure, since the program warned of the surface before the step, the saddle, the path's end and the adsorbed complex (dispersion reference change)."], "states": {"about": "All of these are r²SCAN+rVV10's, unless a key names another method. An atom's number is its place in the cell, and a bonded neighbour is any atom within about 1.3 times the sum of the covalent radii, which at a saddle can be a mere contact. Energies count from the surface before the step, with any arriving gas far away. An imaginary wavenumber is from DFT's curvature along a direction that the optimiser's model gave, so its size is a lower limit. Stiff vibrations are the harmonic ones above 1300 cm⁻¹, of the atoms around the reacting bonds alone. Bader's charges are left out where their basins were doubtful, and on a slab with covalent bonds between like atoms, where their signs can mislead. Löwdin's are on another scale, and are too positive by the electrons that their orbitals miss, as their mean shows. A slab's gap and edges are those of the whole thin slab at its k-points, surface states and underside included, so they aren't the material's own. Those points omit Γ, so they can overstate even the slab's gap, and serve only to compare states. Where a molecule has no bound empty level, its LUMO is a state of its box. The dipole is the whole cell's, and is positive where its positive end is on top.", "in_order": [{"state": "the surface before the step", "is": "a minimum", "bonded_neighbours_Å": {"Ge11": "Si23 2.38, Si27 2.38, Ge12 2.52", "Ge12": "Si28 2.47, Si24 2.47, Ge11 2.52"}, "loewdin_charges_e": {"Ge11": 0.19, "Ge12": -0.13, "mean of all atoms": 0.04}, "gap_eV": {"r²SCAN+rVV10": 0.61, "HSE06-D3(BJ)": 0.98}, "band_edges_from_the_vacuum_eV": {"r²SCAN+rVV10": {"highest_filled": -5.32, "lowest_empty": -4.72}, "HSE06-D3(BJ)": {"highest_filled": -5.48, "lowest_empty": -4.5}}, "dipole_e_Å": -0.29}, {"state": "the arriving gas", "is": "a molecule of Si₃H₈", "lengths_Å": {"Si145–H154": 1.49}, "stiff_vibrations_per_cm": [2191, 2198, 2209, 2213, 2217, 2218, 2220, 2222], "bonded_neighbours_Å": {"Si145": "H155 1.49, H154 1.49, Si146 2.34, Si150 2.34", "H154": "Si145 1.49"}, "loewdin_charges_e": {"Si145": 0.24, "H154": -0.06, "mean of all atoms": 0.05}, "homo_lumo_gap_eV": {"r²SCAN+rVV10": 6.35, "HSE06-D3(BJ)": 6.88}}, {"state": "the adsorbed complex", "is": "a minimum off the path, the lowest that was found with the gas whole, which may lie at another site", "energy_eV": -0.76, "lengths_Å": {"Si145–H154": 1.49, "H155–Ge11": 1.88, "Si145–Ge11": 3.42}, "stiff_vibrations_per_cm": [1885, 2195, 2200, 2202, 2215, 2217, 2222, 2223], "bonded_neighbours_Å": {"Ge11": "H155 1.88, Si23 2.39, Si27 2.39, Ge12 2.56", "Si145": "H154 1.49, H155 1.55, Si146 2.35, Si150 2.35", "H154": "Si145 1.49", "H155": "Si145 1.55, Ge11 1.88"}, "loewdin_charges_e": {"Ge11": 0.17, "Si145": 0.32, "H154": -0.04, "H155": -0.09, "mean of all atoms": 0.04}, "gap_eV": {"r²SCAN+rVV10": 0.62, "HSE06-D3(BJ)": 1.0}, "dipole_e_Å": 0.04, "other_bonds_since_the_reactants": "Ge11–H155 formed"}, {"state": "the path's start", "is": "a minimum", "energy_eV": -0.62, "lengths_Å": {"Si145–Ge12": 3.68, "H154–Ge11": 2.57, "Si145–H154": 1.49}, "other_bonds_since_the_reactants": "Si16–H151 formed"}, {"state": "the saddle", "is": "a saddle", "energy_eV": -0.37, "lengths_Å": {"Si145–Ge12": 2.83, "H154–Ge11": 1.7, "Si145–H154": 1.73}, "angles_deg": {"H154–Si145–Ge12": 77, "Si145–H154–Ge11": 124}, "imaginary_wavenumber_per_cm": 164, "stiff_vibrations_per_cm": [1492, 1731, 2109, 2194, 2195, 2204, 2223, 2226], "bonded_neighbours_Å": {"Ge11": "H154 1.70, Si27 2.38, Si23 2.41, Ge12 2.51", "Ge12": "Si28 2.40, Si24 2.43, Si145 2.83, Ge11 2.51", "Si145": "H155 1.50, H154 1.73, Si146 2.33, Si150 2.34, Ge12 2.83", "H154": "Ge11 1.70, Si145 1.73"}, "loewdin_charges_e": {"Ge11": 0.12, "Ge12": -0.21, "Si145": 0.29, "H154": -0.05, "mean of all atoms": 0.04}, "gap_eV": {"r²SCAN+rVV10": 0.65, "HSE06-D3(BJ)": 1.03}, "dipole_e_Å": 0.04, "other_bonds_since_the_reactants": "Si16–H151 formed"}, {"state": "the path's end", "is": "a minimum", "energy_eV": -2.19, "lengths_Å": {"Si145–Ge12": 2.39, "H154–Ge11": 1.54, "Si145–H154": 4.2}, "stiff_vibrations_per_cm": [1774, 1861, 2059, 2174, 2188, 2211, 2217, 2226], "bonded_neighbours_Å": {"Ge11": "H154 1.54, Si27 2.40, Si23 2.40, Ge12 2.51", "Ge12": "Si145 2.39, Si28 2.40, Si24 2.40, Ge11 2.51", "Si145": "H155 1.49, Si150 2.34, Si146 2.35, Ge12 2.39", "H154": "Ge11 1.54"}, "loewdin_charges_e": {"Ge11": 0.07, "Ge12": -0.06, "Si145": 0.14, "H154": -0.01, "mean of all atoms": 0.04}, "gap_eV": {"r²SCAN+rVV10": 0.71, "HSE06-D3(BJ)": 1.09}, "dipole_e_Å": 0.16, "other_bonds_since_the_reactants": "Si16–H151 formed"}]}, "structures": {"about": "Positions in Å of the reacting groups and the atoms that hold them, with the vacuum along +z. The slab is periodic in its plane, so two bonded atoms may be printed a cell apart. The minima and saddles are r²SCAN+rVV10's.", "the path's start": "Ge11 8.61 7.71 14.67; Ge12 11.04 7.72 15.38; Si16 10.62 11.50 14.68; Si23 7.78 5.65 13.81; Si24 11.46 5.87 13.82; Si27 7.77 9.75 13.77; Si28 11.43 9.51 13.75; Si145 9.18 9.43 18.06; Si146 10.21 7.52 18.98; H147 9.82 7.43 20.41; H148 9.73 6.31 18.28; H149 11.68 7.61 18.89; Si150 10.74 11.15 17.69; H151 11.36 11.19 16.25; H152 10.22 12.52 17.89; H153 11.99 10.97 18.47; H154 8.40 9.07 16.84; H155 8.23 10.03 19.04", "the saddle": "Ge11 8.46 7.73 14.76; Ge12 10.93 7.78 15.16; Si16 10.58 11.51 14.68; Si23 7.78 5.62 13.81; Si24 11.46 5.83 13.82; Si27 7.79 9.76 13.72; Si28 11.42 9.59 13.65; Si145 9.50 8.49 17.50; Si146 10.61 6.64 18.39; H147 10.17 6.34 19.78; H148 10.35 5.45 17.54; H149 12.05 6.97 18.37; Si150 10.96 10.32 17.58; H151 11.31 11.07 16.25; H152 10.50 11.46 18.42; H153 12.32 9.86 17.96; H154 8.24 7.97 16.43; H155 8.32 8.93 18.31", "the path's end": "Ge11 8.30 7.71 15.01; Ge12 10.81 7.73 15.01; Si16 10.53 11.54 14.70; Si23 7.81 5.69 13.81; Si24 11.44 5.78 13.76; Si27 7.80 9.72 13.79; Si28 11.39 9.62 13.66; Si145 11.95 8.24 17.05; Si146 14.09 7.26 17.25; H147 14.69 7.50 18.58; H148 14.05 5.81 16.94; H149 15.06 7.89 16.24; Si150 12.31 10.56 17.06; H151 11.11 11.32 16.41; H152 12.39 11.19 18.40; H153 13.48 10.95 16.23; H154 7.83 7.72 16.47; H155 11.22 7.86 18.29"}, "run_times": ["relaxations with the learned potential PET-MAD and D3(BJ) (144 atoms): 112 s on 8 vCPUs (AMD EPYC).", "r²SCAN+rVV10 relaxation in our DFT code, with the learned potential PET-MAD choosing the steps, 6 runs (144 to 155 atoms): 55 to 222 s each on 16 vCPUs (AMD EPYC).", "r²SCAN+rVV10 single point in our DFT code, with a search for lower electronic states, 9 runs (144 to 155 atoms): 121 to 309 s each on 16 vCPUs (AMD EPYC).", "search for the step's paths with the learned potential PET-MAD and D3(BJ), 2 runs (155 to 169 atoms): 2,218 to 4,240 s each on 16 vCPUs (AMD EPYC).", "r²SCAN+rVV10 relaxation of a molecule in our DFT code, with the learned potential PET-MAD choosing the steps (11 atoms): 22 s on 8 vCPUs (AMD EPYC).", "r²SCAN+rVV10 single point of a molecule in our DFT code, with a search for lower electronic states (11 atoms): 31 s on 8 vCPUs (AMD EPYC).", "r²SCAN+rVV10 search for saddles and their ends in our DFT code, with the learned potential PET-MAD choosing the steps (155 atoms): 1,077 s on 16 vCPUs (AMD EPYC).", "rev-vdW-DF2 single point of a molecule in our DFT code, with a search for lower electronic states (11 atoms): 13 s on 8 vCPUs (AMD EPYC).", "RPBE single point of a molecule in our DFT code, with a search for lower electronic states (11 atoms): 8 s on 8 vCPUs (AMD EPYC).", "HSE06-D3(BJ) single point of a molecule in our DFT code, with a search for lower electronic states (11 atoms): 28 s on 8 vCPUs (AMD EPYC).", "rev-vdW-DF2 single point in our DFT code, with a search for lower electronic states (144 atoms): 60 s on 16 vCPUs (AMD EPYC).", "RPBE single point in our DFT code, with a search for lower electronic states (144 atoms): 62 s on 16 vCPUs (AMD EPYC).", "HSE06-D3(BJ) single point in our DFT code, with a search for lower electronic states (144 atoms): 25 s on one H200.", "rev-vdW-DF2 single points on 3 structures in our DFT code, with a search for lower electronic states (155 atoms): 299 s on 16 vCPUs (AMD EPYC).", "RPBE single points on 3 structures in our DFT code, with a search for lower electronic states (155 atoms): 219 s on 16 vCPUs (AMD EPYC).", "HSE06-D3(BJ) single points on 3 structures in our DFT code, with a search for lower electronic states (155 atoms): 71 s on one H200.", "r²SCAN+rVV10 force constants by finite differences in our DFT code, 4 runs (144 to 155 atoms): 476 to 2,197 s each on 16 vCPUs (AMD EPYC).", "r²SCAN+rVV10 force constants by finite differences in our DFT code (11 atoms): 328 s on 8 vCPUs (AMD EPYC)."]}